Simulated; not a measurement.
{"formula": "Tl5Cd2Cl12", "space_group": "C2/m", "property": "Bader charges", "method": {"name": "r²SCAN+rVV10, with Bader's analysis of the density", "program": "our DFT code", "known_error": "In our tests on over 100 crystals, our DFT code's and VASP's mean charges of an element differed by 0.01 e in the median, and by about 0.3 e at most, in perchlorates, where our DFT code's match a calculation with all the electrons."}, "notes": ["Sites are numbered by element in the order of the structure's list, and are given only where an element's atoms differ by 0.05 e or more.", "A Bader charge is not an oxidation state: in a salt it's usually smaller, and in an alloy it also counts how the atoms share the space.", "Our own script averages the atoms' charges, and gives any maximum of the density on a bond between two like atoms of a non-metal or metalloid to those atoms.", "Electrons between the atoms, as in an electride, count as an atom's unless the density has a maximum there.", "The values leave out spin–orbit coupling.", "The remaining notes are on the crystal's structure and ground state.", "Without a U, r²SCAN+rVV10 can turn an insulating oxide or halide with moments into a metal.", "r²SCAN+rVV10 can give a metal moments that are too large, or that the real one lacks, and can choose the wrong order."], "caution": "The crystal's structure or ground state is in some doubt; see the notes after the results.", "values": {"mean_charges_e": {"Tl": 0.94, "Cd": 1.22, "Cl": -0.6}, "charges_of_unlike_sites_e": {"Tl1": 1.39, "Tl2": 0.76, "Tl3": 0.9, "Cl1": -0.6, "Cl2": -0.62, "Cl3": -0.56, "Cl4": -0.61}, "mean_basin_volumes_Å3": {"Tl": 27.0, "Cd": 15.7, "Cl": 29.9}}, "structure": {"cell": {"a": 16.554, "b": 7.805, "c": 8.786, "beta": 111.2}, "sites": [["Tl", "2a", 0, 0, 0], ["Tl", "4i", 0.2864, 0, 0.0994], ["Tl", "4i", 0.3144, 0, 0.6485], ["Cd", "4h", 0, 0.2589, 0.5], ["Cl", "4i", 0.0107, 0, 0.7019], ["Cl", "4i", 0.4923, 0, 0.2868], ["Cl", "8j", 0.1193, 0.2296, 0.0852], ["Cl", "8j", 0.168, 0.2584, 0.5989]], "relaxed_in": "r²SCAN+rVV10", "starting_structure": "a calculated one from the Alexandria database"}, "ground_state": {"method": "r²SCAN+rVV10", "program": "our DFT code", "energy_above_hull_meV_per_atom": 64, "magnetic_order": "ferromagnetic", "kind_of_order_is_decided_in_this_method": false}, "notes_on_the_results": {"notes": ["The remaining notes are on the crystal's structure and ground state.", "The magnetic order is undecided, since the lowest states are too close to rank with confidence.", "By the formula's charges, its Tl has a partly filled s shell, so in the real crystal those ions may split into two valences, and have no moments. In our tests the lowest forms of BaBiO₃, SrBiO₃ and BiO₂ had two Bi sites and no moments."]}, "run_times": {"this_property": ["Our DFT code, r²SCAN+rVV10 single point with Bader charges (19 atoms, 200 k-points, spin-polarised): 91 s on 16 vCPUs (Intel Xeon)."]}}